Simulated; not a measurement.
{"formula": "RuP4", "space_group": "P-1", "property": "Seebeck coefficient against doping and temperature", "of": {"carriers": "holes"}, "method": {"name": "Boltzmann equation at a constant relaxation time, on HSE06's bands with spin–orbit coupling, as our own script fitted them to its levels and r²SCAN's", "program": "The DFT code and BoltzTraP2 26.3.1"}, "notes": ["Each mass is that of one parabolic band with as many holes and the same conductivity or Seebeck coefficient.", "The values without an axis are for grains of all orientations side by side. In so low a symmetry the axes are the conductivity's principal ones, which are found anew at each doping and temperature.", "While one sign of carrier conducts, the coefficient depends on how the relaxation time changes with energy, and not on its length. The second set of values has scattering in proportion to the density of states, which in doped crystals missed measurements by more, nearly always falling short, and sometimes had the wrong sign.", "The highest power factor is sought among the dopings of 10¹⁷ to 10²¹ per cm³ that give the coefficient the carriers' own sign, and leave the Fermi level within 0.5 eV of the gap.", "Doping only moves the Fermi level in the static crystal's bands, which is crude at 10²¹ per cm³. Phonon drag and polarons are left out, and whether the crystal can be so doped or so heated isn't calculated.", "The remaining notes are on the crystal's structure and ground state.", "The gap in r²SCAN is typically 20 to 30% too narrow, by our tests."], "caution": "Some of these results are doubtful; see the notes after them.", "structure": {"cell": {"a": 4.732, "b": 7.17, "c": 7.548, "alpha": 111.1, "beta": 90.37, "gamma": 100.52}, "sites": [["Ru", "1a", 0, 0, 0], ["Ru", "2i", 0.0587, 0.6265, 0.3291], ["P", "2i", 0.1787, 0.1616, 0.7849], ["P", "2i", 0.2059, 0.7042, 0.8759], ["P", "2i", 0.273, 0.4272, 0.4508], ["P", "2i", 0.3409, 0.914, 0.5625], ["P", "2i", 0.3912, 0.1691, 0.2316], ["P", "2i", 0.4016, 0.6317, 0.0993]], "relaxed_in": "r²SCAN", "starting_structure": "a measured one from the Crystallography Open Database"}, "values": {"net_doping_per_cm3": [1e+18, 1e+19, 1e+20, 1e+21], "seebeck_coefficient_microvolt_per_K": {"300 K": [591, 395, 215, 69], "600 K": [692, 494, 298, 117], "900 K": [738, 540, 343, 153]}, "seebeck_coefficient_with_scattering_by_density_of_states_microvolt_per_K": {"300 K": [484, 290, 124, 37], "600 K": [610, 412, 223, 73], "900 K": [674, 476, 281, 105]}, "seebeck_coefficient_by_axis_microvolt_per_K": {"best conducting": {"300 K": [598, 402, 222, 71], "600 K": [695, 496, 301, 114], "900 K": [734, 536, 338, 144]}, "second": {"300 K": [574, 378, 200, 66], "600 K": [685, 487, 293, 125], "900 K": [745, 546, 350, 168]}, "third": {"300 K": [590, 393, 210, 64], "600 K": [688, 490, 295, 121], "900 K": [748, 549, 353, 173]}}, "conductivity_over_relaxation_time_1e18_per_ohm_m_s": {"300 K": [0.041, 0.4, 3.9, 31], "600 K": [0.033, 0.33, 3.2, 27], "900 K": [0.027, 0.27, 2.6, 23]}, "conductivity_over_relaxation_time_by_axis_1e18_per_ohm_m_s": {"best conducting": {"300 K": [0.075, 0.75, 7.4, 63], "600 K": [0.064, 0.64, 6.3, 53], "900 K": [0.052, 0.52, 5.1, 43]}, "second": {"300 K": [0.029, 0.29, 2.7, 18], "600 K": [0.021, 0.21, 2.0, 16], "900 K": [0.017, 0.17, 1.7, 15]}, "third": {"300 K": [0.018, 0.18, 1.7, 12], "600 K": [0.014, 0.14, 1.4, 11], "900 K": [0.011, 0.11, 1.1, 9.7]}}, "undoped_seebeck_coefficient_microvolt_per_K": {"900 K": 13}, "undoped_seebeck_coefficient_with_scattering_by_density_of_states_microvolt_per_K": {"900 K": -359}, "undoped_seebeck_coefficient_by_axis_microvolt_per_K": {"best conducting": {"900 K": 360}, "second": {"900 K": -198}, "third": {"900 K": -446}}, "undoped_conductivity_over_relaxation_time_1e18_per_ohm_m_s": {"900 K": 8.5e-05}, "undoped_conductivity_over_relaxation_time_by_axis_1e18_per_ohm_m_s": {"best conducting": {"900 K": 0.00012}, "second": {"900 K": 7.1e-05}, "third": {"900 K": 6.1e-05}}, "undoped_carriers_of_each_sign_per_cm3": {"900 K": 1600000000000000.0}, "fermi_level_below_the_valence_band_top_eV": {"300 K": [-0.1, -0.04, 0.03, 0.14], "600 K": [-0.28, -0.16, -0.04, 0.12], "900 K": [-0.48, -0.3, -0.12, 0.09]}, "conductivity_mass_in_electron_masses": {"300 K": [0.69, 0.7, 0.72, 0.9], "600 K": [0.86, 0.86, 0.88, 1.1], "900 K": [1.1, 1.1, 1.1, 1.2]}, "seebeck_mass_in_electron_masses": {"300 K": [2.1, 2.2, 2.4, 2.4], "600 K": [2.3, 2.3, 2.3, 2.2], "900 K": [2.2, 2.2, 2.2, 2.1]}, "highest_power_factor_over_relaxation_time_1e10_W_per_m_K2_s": {"300 K": 22, "600 K": 42, "900 K": 54}, "doping_at_that_power_factor_per_cm3": {"300 K": 3e+20, "600 K": 5e+20, "900 K": 7e+20}, "seebeck_coefficient_at_that_power_factor_microvolt_per_K": {"300 K": 138, "600 K": 172, "900 K": 180}, "gap_of_these_bands_eV": 1.92}, "ground_state": {"method": "r²SCAN", "program": "dft", "energy_above_hull_meV_per_atom": 0, "magnetic_order": "none"}, "notes_on_the_results": {"notes": ["The bands are r²SCAN's, corrected by a fit to HSE06's own levels at 56 k-points. Near the edges the fit misses a point that is left out of it by about 9 meV, on average.", "The bands have a gap of 1.92 eV, against a gap of 1.32 eV in r²SCAN with spin–orbit coupling.", "Within 0.3 eV of their top, the valence bands have maxima at a point near k = (−0.26, 0.37, 0.27) (2 valleys), at a point near k = (0.5, −0.15, 0.35) (2 valleys, 0.04 eV lower), at a point near k = (−0.35, 0.03, 0.03) (2 valleys, 0.04 eV lower), at a point near k = (0.45, 0.08, −0.12) (2 valleys, 0.27 eV lower) and further off at other points. Here k is in the reciprocal axes of the conventional cell. Valleys with a barrier of under 15 meV between them count as one. Where two bands cross, the interpolation can make the crossing look like a valley.", "The sums count the calculated bands' states within 1.2 eV of the band edges, with BoltzTraP2's limit on the Fermi function's argument (fd._FD_XMAX) set to 60. For the second set, our script finds the mean squared velocity at each energy in bins of 0.005 meV, on up to eight randomly shifted k-meshes.", "BoltzTraP2 interpolated the bands from 629 k-points that symmetry leaves distinct, and misses further points near the edges by about 3 meV. As a check, the sums were repeated with those further points in the interpolation, with other random shifts. That changes the given tables of Seebeck coefficients and conductivities by 1% or less, with a coefficient's size taken as at least 86 μV/K and at most 500.", "The undoped values hang on the gap, and the coefficient above all on the assumption that electrons and holes have the same relaxation time. At 900 K the two sets disagree even in its sign, so the bands alone don't settle it. At 900 K they hold only for a perfect crystal, since a real one's defects can outnumber so few carriers. At 300 and 600 K so few carriers cross the gap that they aren't given."], "on_the_method": {"known_error": "In our only tests with gaps over 1 eV in r²SCAN, on three oxides and TiCoSb, whose gaps reach 2.2 eV, it fell short of all 14 measured coefficients, typically by a third."}}, "run_times": {"this_property": ["r²SCAN+SOC single point with band energies, 10 runs (15 atoms, 45 k-points): from 14 s (bands at 14 k-points) to 41 s (bands at 102 k-points) on 16 vCPUs (AMD EPYC), summing to 5.1 min.", "Gaussian-process model of a hybrid's correction to the bands, 4 runs: 3 to 4 s each on 4 vCPUs (Intel Xeon), summing to 13 s.", "HSE06+SOC single point with band energies, 3 runs (15 atoms, 24 k-points, light settings): from 2.2 min (bands at 12 k-points) to 2.7 min (bands at 18 k-points) on 16 vCPUs (AMD EPYC), summing to 7.2 min.", "BoltzTraP2, band interpolation and Boltzmann transport, 2 runs (15 atoms, 12 bands): 18 s (669 irreducible k-points) and 29 s (629 irreducible k-points) on 4 vCPUs (AMD EPYC).", "BoltzTraP2, band interpolation and search for valleys (15 atoms, 12 bands, 629 irreducible k-points): 6 s on 4 vCPUs (Intel Xeon).", "Together these used 3.4 vCPU-hours."]}}